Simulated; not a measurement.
{"formula": "CaScAgIn", "space_group": "F-43m", "property": "relaxed structure and formation energy", "method": {"name": "r²SCAN", "program": "dft", "known_error": "On alloys and other crystals with few anions or none in our tests, it missed measured formation enthalpies by 0.05 eV per atom and volumes by 1.5% on average. Its competing phases and elements may have used any of our builds. Put on one zero, their energies agreed within 0.13 meV per atom in nine of ten, but about one magnetic run in fifty ended in another state."}, "notes": ["A learned potential took the relaxation's first steps, and DFT finished it. No distortion of lower symmetry was looked for, except any that an order of spins or orbitals brings, so the crystal may be unstable against one.", "The hull is built from a list of measured and predicted phases of these elements, in the same method. Most of those were relaxed by a learned potential and then loosely by DFT, which in a few left the potential's cell as it was.", "In our tests the cohesive energies of 22 transition metals missed by 0.4 eV per atom on average, and a compound carries its elements' errors in proportion.", "The states at the Fermi level are averaged over about 0.1 eV.", "Our list of phases has no other structure of this formula, so none was compared."], "values": {"formation_energy_eV_per_atom": -0.377, "energy_above_hull_meV_per_atom": 61, "cohesive_energy_eV_per_atom": 3.22, "band_gap_eV": 0.0, "states_at_fermi_level_per_eV_per_atom": 0.58, "unenhanced_sommerfeld_coefficient_mJ_per_K2_per_mol_of_atoms": 1.36, "density_g_per_cm3": 5.4, "volume_Å3_per_atom": 23.65, "magnetic_order": "none", "dimensions_of_bonding": 3, "is_polar": false, "nearest_neighbours_Å": {"Ca–Ag": 3.13, "Ca–In": 3.13, "Sc–Ag": 3.13}, "neighbours": {"Ca": "4 Ag at 3.13 Å, 4 In at 3.13 Å and 6 Sc at 3.62 Å", "Sc": "4 Ag at 3.13 Å, 4 In at 3.13 Å and 6 Ca at 3.62 Å", "Ag": "4 Sc at 3.13 Å, 4 Ca at 3.13 Å and 6 In at 3.62 Å", "In": "4 Ca at 3.13 Å, 4 Sc at 3.13 Å and 6 Ag at 3.62 Å"}, "lowest_mixture_of_other_formulas": [{"formula": "Ca2Ag2In", "space_group": "C2/c", "share_of_atoms": 0.625, "formation_energy_eV_per_atom": -0.416, "structure_is_by_analogy": true}, {"formula": "Sc2In", "space_group": "P6_3/mmc", "share_of_atoms": 0.375, "formation_energy_eV_per_atom": -0.477, "structure_is_from": "the Materials Project"}], "energy_above_that_mixture_meV_per_atom": 61}, "structure": {"cell": {"a": 7.233}, "sites": [["Ca", "4a", 0, 0, 0], ["Sc", "4b", 0.5, 0.5, 0.5], ["Ag", "4c", 0.25, 0.25, 0.25], ["In", "4d", 0.75, 0.75, 0.75]], "relaxed_in": "r²SCAN", "before_relaxation": {"source": "a calculated one from the Alexandria database", "space_group": "F-43m", "cell": {"a": 7.267}, "sites": [["Ca", "4a", 0, 0, 0], ["Sc", "4b", 0.5, 0.5, 0.5], ["Ag", "4c", 0.25, 0.25, 0.25], ["In", "4d", 0.75, 0.75, 0.75]]}}, "notes_on_the_results": {"notes": ["The formation energy is relative to fcc Ca, hcp Sc (ferromagnetic in r²SCAN, unlike the real metal; the moments lower that metal by about 40 meV per Sc atom), fcc Ag and tetragonal In.", "No lower state came from starting with parallel or opposed spins."]}, "run_times": {"relaxation_and_ground_state": ["The learned potential PET-MAD, first guess at the structure, which DFT may not use (4 atoms): 15 s on 4 vCPUs (AMD EPYC).", "r²SCAN single point, 9 runs: from 5 s (4 atoms, 7×7×7 k-mesh, light settings) to 22 s (8 atoms, 256 k-points, spin-polarised, light settings) on 4 vCPUs (AMD EPYC), summing to 84 s.", "r²SCAN relaxation, 2 runs (4 atoms): 8 s (432 k-points, 4 steps) and 13 s (13×13×13 k-mesh, 2 steps) on 4 vCPUs (AMD EPYC).", "r²SCAN single point with band energies (4 atoms, 8×8×8 k-mesh, bands at 96 k-points): 11 s on 4 vCPUs (AMD EPYC).", "Together these used 8.7 vCPU-minutes."]}}